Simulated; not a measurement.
{"formula": "AgVF6", "space_group": "P4_2/mcm", "property": "surface energy and band edges", "of": {"face": "(1 0 2)", "termination": "F, with F at 0.66 Å and F at 1.24 Å beneath it as cut"}, "method": {"name": "r²SCAN on a slab, with HSE06 for the band edges that are marked so", "program": "dft", "known_error": "In our tests on ten faces, ionisation energies were on average 0.4 eV off in HSE06 and 0.8 in r²SCAN, and up to 1.1 and 1.7 too low (MgO), and seven faces' affinities 0.3 and 0.4 eV off on average, and up to 0.9 and 1.2; the surface energy is untested."}, "notes": ["The cut breaks 6.3 Ag–F (2.35 Å) bonds per nm², besides 6.3 Ag–F (2.79 Å) contacts, for the two new faces together.", "The slab is bare and stoichiometric. A learned potential (PET-OMat) chose its cut and starting positions, from which r²SCAN relaxed it, with its middle held. A reconstruction may have been missed.", "The remaining notes are on the crystal's structure and ground state.", "r²SCAN puts Cu's and Ag's filled d levels too high, so such a compound's gap is typically 1 to 2 eV too narrow, and can close."], "caution": "Some of these results are doubtful; see the notes after them.", "structure": {"cell": {"a": 4.79, "c": 9.139}, "sites": [["Ag", "2b", 0, 0, 0.25], ["V", "2c", 0.5, 0.5, 0], ["F", "4i", 0.236, 0.236, 0], ["F", "8o", 0.3128, 0.3128, 0.3624]], "relaxed_in": "r²SCAN", "starting_structure": "a guess, made by putting other elements into another crystal's structure, and relaxing or resizing it with learned potentials", "slab": {"atoms": 96, "thickness_A": 19.8, "surface_cell": {"a": 4.79, "b": 13.24, "gamma": 90.0}}}, "values": {"surface_energy_J_per_m2": 0.13, "ionisation_energy_eV": 8.16, "electron_affinity_eV": 6.83, "ionisation_energy_hse06_eV": 9.15, "electron_affinity_hse06_eV": 6.65, "gap_at_face_eV": 1.33, "tensile_surface_stress_averaged_over_directions_N_per_m": 0.5, "outer_atoms_move_out_from_slab_middle_A": {"F": -0.46}}, "ground_state": {"method": "r²SCAN", "program": "dft", "energy_above_hull_meV_per_atom": 7, "magnetic_order": "none"}, "notes_on_the_results": {"notes": ["Relaxing moves F atoms by up to 1.3 Å, so the values are of a face that has rearranged, and may no longer end as it was cut.", "The face is weakly bound and r²SCAN lacks long-range dispersion forces, so its surface energy may be too low.", "The surface stress isn't converged with thickness: a thinner slab gives 0.2 N/m.", "The remaining notes are on the crystal's structure and ground state.", "The crystal lies 7 meV per atom above another structure of this formula, one from Alexandria in space group R-3."]}, "run_times": {"this_property": ["The learned potential PET-OMat, first guess at the structure, which DFT may not use (16 atoms): 12 s on 4 vCPUs (AMD EPYC).", "The learned potential PET-OMat, screening and relaxations of candidate slabs, 3 runs (at most 128 atoms): from 3.6 min (1 face) to 11 min (13 faces) on 16 vCPUs, summing to 21 min.", "r²SCAN relaxation in a fixed cell, 5 runs (cell with vacuum): from 61 s (64 atoms, 8 k-points, 9 steps) to 8.3 min (160 atoms, 4 k-points, 13 steps) on 16 vCPUs, summing to 14 min.", "r²SCAN single point, 5 runs (cell with vacuum): from 24 s (64 atoms, 15 k-points) to 1.7 min (160 atoms, 6 k-points) on 16 vCPUs (Intel Xeon), summing to 6.1 min.", "r²SCAN single point, 4 runs: from 13 s (16 atoms, 80 k-points) to 40 s (64 atoms, 3 k-points, cell with vacuum) on 4 vCPUs (Intel Xeon), summing to 1.7 min.", "r²SCAN single point with band energies, 2 runs (cell with vacuum): 1.8 min (96 atoms, 10 k-points, bands at 18 k-points) and 3.6 min (160 atoms, 6 k-points, bands at 12 k-points) on 16 vCPUs (Intel Xeon).", "r²SCAN single point with band energies, 2 runs (16 atoms, bands at 1 k-point): 11 s (75 k-points) and 12 s (64 k-points) on 4 vCPUs (Intel Xeon).", "HSE06 single point with band energies (16 atoms, 64 k-points, bands at 2 k-points): 33 s on 16 vCPUs (AMD EPYC).", "HSE06 single point (64 atoms, 3 k-points, cell with vacuum): 1.9 min on 16 vCPUs (Intel Xeon).", "Together these used 13 vCPU-hours.", "These runs were for 3 cuts of its faces together."]}}